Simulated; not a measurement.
{"material": "amorphous Ge₃₅Sb₂₅S₄₀", "nominal_atomic_percent": {"Ge": 35.0, "S": 40.0, "Sb": 25.0}, "how_its_cells_were_made": "A learned potential (a NEP) cooled 6 melts of about 100 atoms (starting temperature 1200 K) at 0.7 K/ps, under 0.3 GPa, and another, PET-MAD, annealed them. VASP, in r²SCAN+rVV10 without spin, then relaxed each glass's atoms and volume at 0 K. The melts were cooled under a load, which was chosen to bring six trial glasses near their measured densities. So fast a quench leaves more disorder than a real glass has, and the composition may really crystallise or unmix.", "cell": "Number 2 of 6. One cell's values scatter about the glass's.", "atoms_in_the_cell": {"Ge": 36, "S": 41, "Sb": 26}, "structure": {"method": "A learned potential's quench, last relaxed in r²SCAN+rVV10 by our DFT code.", "cubic_cell_side_angstrom": 13.868, "positions_angstrom": {"Ge": [[3.31, 3.62, 13.44], [6.86, 5.22, 12.08], [10.91, 10.85, 6.96], [9.27, 11.11, 1.56], [7.63, 11.92, 8.1], [1.9, 1.48, 1.76], [12.74, 12.19, 3.99], [13.47, 8.51, 2.35], [2.7, 10.66, 9.01], [1.99, 1.97, 7.18], [12.02, 0.55, 11.73], [0.97, 6.01, 7.28], [1.24, 5.37, 10.72], [6.22, 10.6, 13.24], [4.88, 0.11, 7.96], [5.76, 7.63, 8.2], [3.83, 13.75, 12.21], [8.91, 4.82, 4.34], [8.55, 2.84, 9.99], [4.64, 6.79, 0.66], [13.77, 3.28, 10.2], [4.26, 8.03, 6.22], [10.12, 4.74, 11.08], [0.05, 11.46, 11.16], [1.48, 0.39, 5.27], [10.07, 13.64, 13.02], [6.39, 9.26, 2.83], [11.31, 13.78, 9.46], [8.14, 4.92, 8.46], [1.03, 3.92, 6.04], [11.92, 9.86, 3.62], [9.64, 11.88, 9.64], [8.1, 8.57, 8.02], [8.33, 0.59, 2.12], [13.0, 6.62, 0.84], [6.48, 9.71, 10.84]], "S": [[10.91, 12.51, 0.97], [9.9, 9.37, 2.76], [5.11, 8.0, 10.35], [10.02, 1.53, 3.21], [5.91, 12.86, 13.35], [2.53, 5.53, 8.85], [4.87, 9.95, 1.04], [5.8, 11.12, 9.19], [8.18, 10.3, 6.53], [7.89, 12.33, 2.79], [8.33, 6.3, 10.46], [8.63, 12.96, 11.42], [5.95, 5.39, 8.01], [7.97, 4.41, 2.38], [0.05, 13.45, 12.34], [4.29, 2.17, 7.14], [8.95, 4.32, 13.1], [1.32, 2.76, 13.85], [5.63, 7.01, 2.86], [4.57, 4.42, 1.17], [1.31, 6.31, 0.43], [11.08, 12.62, 5.49], [3.27, 5.12, 11.8], [5.56, 0.59, 10.02], [2.29, 11.05, 11.34], [3.56, 0.27, 4.43], [12.88, 6.46, 8.25], [13.16, 13.69, 8.2], [6.24, 1.31, 2.4], [11.75, 9.09, 5.71], [3.03, 12.76, 7.88], [4.76, 2.12, 12.56], [8.62, 1.19, 0.01], [8.04, 3.34, 5.78], [8.07, 6.78, 5.08], [8.4, 10.11, 13.66], [12.31, 2.76, 11.93], [10.27, 1.77, 8.67], [6.73, 13.51, 6.76], [6.79, 7.0, 13.52], [2.85, 13.51, 0.74]], "Sb": [[2.08, 4.84, 3.82], [2.71, 10.86, 3.54], [9.49, 1.32, 5.62], [1.7, 1.32, 9.77], [11.81, 7.37, 12.38], [3.8, 2.56, 3.32], [11.85, 4.35, 1.68], [9.62, 6.69, 6.98], [12.08, 10.24, 12.8], [2.08, 8.39, 13.13], [4.32, 2.83, 10.05], [0.92, 11.67, 5.61], [1.6, 8.4, 6.35], [5.04, 10.3, 5.07], [13.56, 1.0, 3.3], [4.82, 5.72, 4.86], [0.46, 10.35, 0.68], [5.01, 12.95, 1.95], [1.95, 8.05, 3.51], [13.72, 11.21, 8.45], [12.32, 3.03, 5.79], [11.55, 5.36, 4.34], [11.85, 4.18, 8.47], [9.39, 5.91, 1.05], [0.31, 7.88, 10.93], [9.13, 9.24, 10.38]]}}, "density": {"method": "The volume that VASP's r²SCAN+rVV10 gave after the learned potential's quench.", "known_error": "It was about 4% under the measured density in 32 chalcogenide glasses and films.", "g_per_cm3": 4.42}, "thermal_conductivity": {"method": "Calculated by the harmonic theory of Allen and Feldman, in r²SCAN+rVV10 without spin, by our plane-wave PAW DFT code. That relaxed the cell's atoms again at its volume, to 0.003 eV/Å, and found its force constants by perturbation theory, at 300 eV and Γ. They were interpolated to 4×4×4 wavevectors. The long-ranged forces of the Born charges are left out in this cell, where the filled and empty levels at that k-point, which may be a defect's, lie within 0.5 eV, and the levels there are smeared by 0.05 eV. A mode's diffusivity sums its couplings to the others by the heat flux, and we gave that sum's delta function a Gaussian's standard deviation of 0.48 meV, which is four spacings of the lower half of the modes. The modes have Bose–Einstein statistics, and the structure is frozen at every temperature. Anharmonicity, the long free paths of sound waves, any electrons' heat and a film's interfaces are left out.", "known_error": "It usually reads low, and it failed its check on changes. For about 35 chalcogenide glasses and films at room temperature, it gave a median of about 0.75 of the measured value, and 0.6 to 1.15 for eight in ten. Most bulk selenides read about 0.7, as did Ge₂Sb₂Te₅, the best-measured film, while one laboratory's films and two Te-rich glasses mostly read high. It followed the changes among bulk Ge–Ga–Se glasses, but among like tellurides it did worse than assuming none. Other temperatures are unchecked, and many such glasses soften or crystallise below 600 K.", "at_300_k_w_per_m_k": 0.189, "along_x_y_and_z_at_300_k_w_per_m_k": [0.164, 0.195, 0.208], "by_temperature_w_per_m_k": {"100 K": 0.165, "150 K": 0.178, "200 K": 0.184, "250 K": 0.187, "300 K": 0.189, "400 K": 0.191, "500 K": 0.192, "600 K": 0.192}}, "run_times": ["r²SCAN+rVV10 relaxation, perturbation theory and Allen–Feldman sums in our DFT code (103 atoms): 775 s on 16 vCPUs (AMD EPYC)."]}